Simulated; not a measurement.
{"formula": "TbMnO3", "space_group": "Pnma", "property": "dielectric response", "method": {"name": "r²SCAN+U (U = 1.7 eV on Mn) finite displacements for the vibrations and the Born charges, by forces and Berry phases, and HSE06 perturbation theory for the electronic permittivity, at 0 K, in its magnetic order", "program": "our DFT code", "known_error": "In our tests of this method on magnetic insulators in which HSE06 gave a value, most of them with a U, the electronic permittivity was typically 5% from the measured one (12 crystals, whose mean errors reached 10%), and the static one typically 7% (15, many measured at room temperature, whose mean errors reached 21%), but no tested crystal had 4f in the core."}, "notes": ["Perturbation theory here doesn't take r²SCAN with spin, so the electronic permittivity is HSE06's, on the same structure.", "The indices and the reflectance, at normal incidence, hold well below the gap and above the vibrations, and the polarisability is by Clausius and Mossotti's relation. A single permittivity is a mean over directions, and the single index and the reflectance follow from the mean electronic permittivity. The principal indices are listed lowest first, and the birefringence is their spread.", "Tensors have x along a and y in the plane of a and b, and a Born tensor is that of the atom at its site's listed position, with a row for each direction of the field. An element's sites are numbered in the structure's order.", "The listed frequencies are harmonic, at Γ and transverse, with each degenerate set given once. Stability away from Γ wasn't calculated.", "The remaining notes are on the crystal's structure and ground state.", "Tb is calculated as trivalent, with its 4f electrons held in the core, so their moment and levels are left out. Its PAW file is pslibrary's, regenerated with an added f projector that was set by agreement with VASP.", "Tb's filled 4f level can really lie above the anions' bands, and narrow the gap greatly.", "In our tests on oxides, the gap in r²SCAN with a U missed measured ones by 0.5 eV on average, and was about as often too wide as too narrow.", "r²SCAN+U can choose the wrong magnetic order, or give one to a crystal that really has none."], "caution": "Some of these results are doubtful; see the notes after them.", "values": {"static_permittivity": 16.9, "electronic_permittivity": 4.97, "ionic_permittivity": 11.9, "refractive_index": 2.23, "principal_refractive_indices": [2.194, 2.212, 2.279], "birefringence": 0.085, "reflectance_below_the_gap": 0.145, "electronic_polarisability_Å3_per_formula_unit": 7.77, "static_permittivity_tensor": [[14.9, 0, 0], [0, 16.1, 0], [0, 0, 19.7]], "electronic_permittivity_tensor": [[4.81, 0, 0], [0, 4.89, 0], [0, 0, 5.19]], "born_charges_e": [{"site": "Tb", "mean": 3.86, "tensor": [[3.72, 0, -0.22], [0, 3.7, 0], [0.73, 0, 4.16]]}, {"site": "Mn", "mean": 3.31, "tensor": [[2.92, -0.43, -0.29], [-0.29, 3.46, -0.31], [-0.05, 0.29, 3.56]]}, {"site": "O1", "mean": -2.35, "tensor": [[-1.87, 0, -0.08], [0, -3.13, 0], [-0.14, 0, -2.04]]}, {"site": "O2", "mean": -2.41, "tensor": [[-2.39, 0, 0.61], [0.11, -2.01, 0.04], [0.19, 0.19, -2.84]]}], "infrared_active_frequencies_cm-1": [100, 120, 166, 182, 182, 204, 229, 258, 282, 284, 310, 329, 330, 337, 360, 372, 407, 469, 501, 521, 525, 533, 567, 571, 579], "permittivity_that_each_adds": [0.0, 0.09, 1.49, 0.26, 1.75, 0.19, 1.36, 1.74, 0.0, 0.0, 0.07, 0.23, 0.13, 0.07, 1.01, 1.47, 0.36, 0.62, 0.0, 0.17, 0.01, 0.0, 0.32, 0.1, 0.44], "other_optical_frequencies_cm-1": [85, 114, 114, 135, 140, 156, 166, 169, 201, 265, 273, 285, 318, 321, 323, 326, 337, 341, 359, 382, 391, 448, 462, 466, 481, 506, 528, 538, 572, 581, 594, 624], "highest_polar_longitudinal_frequency_cm-1": 703}, "measured": ["The measured electronic permittivity is 5.07, along a, at 5 K and 300 K, by infrared reflectivity, on a single crystal (Schleck et al., arXiv:1007.4578, 2010). In this crystal's measurements the axes have been renamed where needed, so that they should be the calculated cell's. The papers may name them otherwise.", "The measured electronic permittivity is 5.37, along b, at 5 K and 300 K, by infrared reflectivity, on a single crystal (Schleck et al., arXiv:1007.4578, 2010). In this crystal's measurements the axes have been renamed where needed, so that they should be the calculated cell's. The papers may name them otherwise.", "The measured electronic permittivity is 5.73, along c, at 5 K and 300 K, by infrared reflectivity, on a single crystal (Schleck et al., arXiv:1007.4578, 2010). In this crystal's measurements the axes have been renamed where needed, so that they should be the calculated cell's. The papers may name them otherwise.", "Measured: electronic permittivity 5.07 (orthorhombic distorted perovskite, single crystal, along a, infrared reflectivity).", "Measured: electronic permittivity 5.37 (orthorhombic distorted perovskite, single crystal, along b, infrared reflectivity).", "Measured: highest zone-centre phonon 644.4 cm⁻¹ (orthorhombic perovskite, single crystal, 300 K, far-infrared reflectivity).", "Measured: highest zone-centre phonon 612.2 cm⁻¹ (powder, polarized micro-Raman at room temperature).", "Measured: static permittivity 15.91 (single crystal, along a, 5 K, infrared reflectivity).", "Measured: static permittivity 19.85 (single crystal, along c, 5 K, infrared reflectivity)."], "structure": {"cell": {"a": 5.844, "b": 7.405, "c": 5.286}, "sites": [["Tb", "4c", 0.0831, 0.25, 0.4817], ["Mn", "4a", 0, 0, 0], ["O", "4c", 0.4632, 0.25, 0.6119], ["O", "8d", 0.1743, 0.5534, 0.7029]], "relaxed_in": "r²SCAN+U (U = 1.7 eV on Mn)", "starting_structure": "a measured one from the Crystallography Open Database"}, "ground_state": {"method": "r²SCAN+U", "program": "our DFT code", "energy_above_hull_meV_per_atom": 0, "magnetic_order_without_4f_moments": "ferromagnetic"}, "notes_on_the_results": {"notes": ["Of the 11.9 that the ions add to the mean permittivity, 1.75 comes from the vibration at 182 cm⁻¹ (kinetic energy 36% Tb, 34% Mn and 30% O), 1.74 from that at 258 cm⁻¹ (48% O and 47% Mn) and 1.49 from that at 166 cm⁻¹ (39% Mn, 35% Tb and 26% O). The polar vibrations' mean frequency, weighted by what each adds and taken over inverse squares, is 242 cm⁻¹.", "The lowest optical vibration's kinetic energy is 85% Tb and 12% Mn, and the highest one's 98% O.", "Where the gap without exact exchange is narrow or closed, as it is here, HSE06's electronic permittivity can be far off.", "The structure's symmetry forbids piezoelectricity.", "For comparison, the crystal was relaxed again and calculated wholly in PBEsol, with a U of 3.9 eV on Mn. Its volume there is 0.7% smaller. Its gap on the k-mesh is then 0.50 eV. That gives a mean electronic permittivity of 6.50 and a static one of 18.5, with the lowest vibration at 84 cm⁻¹. That relaxation, and any run in PBEsol with phonons or Berry phases, count in this record's times, but not in its values.", "The remaining notes are on the crystal's structure and ground state.", "The gap depends on the magnetic order: on the k-points of the final runs in r²SCAN+U, an order with opposed spins at +4.1 meV per Mn has a gap about 0.9 eV wider than the given order's."]}, "run_times": {"this_property": ["Our DFT code, r²SCAN+U finite-difference Γ-point phonons with their ground state (20 atoms, 160 k-points, spin-polarised): 15 min on 16 vCPUs (AMD EPYC).", "Our DFT code, r²SCAN+U single point with Berry-phase polarisation, 18 runs (20 atoms, 245 k-points, spin-polarised): 16 s to 2.2 min each on 16 vCPUs (AMD EPYC), summing to 17 min.", "Our DFT code, HSE06 single point (20 atoms, 36 k-points, spin-polarised): 3.1 min on 16 vCPUs (AMD EPYC).", "Our DFT code, HSE06 DFPT permittivity and Born charges with their ground state (20 atoms, 36 k-points, 144-point k-mesh for the field's response in a reduced basis, 12-point k-mesh for the exact exchange in that response, spin-polarised): 74 min on 32 vCPUs (AMD EPYC).", "Our DFT code, PBEsol+U single point, 5 runs (20 atoms, spin-polarised): from 12 s (24 k-points, light settings) to 57 s (160 k-points) on 4 vCPUs (AMD EPYC), summing to 2.3 min.", "Our DFT code, PBEsol+U single point (20 atoms, 192 k-points, spin-polarised): 20 s on 16 vCPUs (AMD EPYC).", "Our DFT code, PBEsol+U search for the lowest filling of the orbitals, 2 runs (20 atoms, 18 k-points, spin-polarised, light settings): 11 to 15 s each on 4 vCPUs (AMD EPYC).", "Our DFT code, PBEsol+U relaxation (20 atoms, 90 k-points, spin-polarised, 6 steps): 66 s on 16 vCPUs (AMD EPYC).", "Our DFT code, PBEsol+U single point with band energies, 3 runs (20 atoms, 160 k-points, spin-polarised): from 19 s (bands at 7 k-points) to 38 s (bands at 127 k-points) on 16 vCPUs (AMD EPYC), summing to 77 s.", "Our DFT code, PBEsol+U DFPT Γ-point phonons, permittivity and Born charges with their ground state (20 atoms, 160 k-points, 640-point k-mesh for the field's response in a reduced basis, spin-polarised): 34 min on 16 vCPUs (AMD EPYC).", "Together these used 59 vCPU-hours."]}}